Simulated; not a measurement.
{"formula": "KFeMo2O8", "space_group": "P-3m1", "property": "infrared spectrum", "method": {"name": "r²SCAN+U (U = 2.5 eV on Fe and 2.7 eV on Mo), from the harmonic vibrations at Γ and the Born charges, with those charges from Berry phases, and with the electronic permittivity in HSE06", "program": "dft", "known_error": "In our tests of r²SCAN on 200 measured infrared and Raman lines of 41 crystals, half of the frequencies were within 1.6% and nine in ten within 7%, soft ones worst, but no intensity was compared with a measurement; none of those tests was on a magnet."}, "notes": ["In our tests HSE06's electronic permittivity was 5% below the measured one in MnO, and 7 to 25% below PBEsol+U's in four oxides.", "By symmetry, the optical modes are 4A1g + 5Eg, seen in Raman spectra alone; 5A2u + 6Eu, seen in infrared spectra alone; and A1u + A2g, seen in neither.", "Only a few kinds of bond are examined in naming a mode's motion, so it may also stretch others.", "The magnetic order has less symmetry than the atoms, and the modes are averaged over its domains, so any splitting that it causes is left out.", "The lines are at their harmonic, transverse frequencies. Stability away from Γ wasn't calculated. Intensities are areas, averaged over directions and for a mole of the formula as it's written. A relative one has the largest as 100, and is null where symmetry forbids the line. Brackets give the direction of the field that is absorbed. Only the main shares of the kinetic energy are given.", "The remaining notes are on the crystal's structure and ground state.", "In our tests on oxides, the gap in r²SCAN with a U missed measured ones by 0.5 eV on average, and was about as often too wide as too narrow.", "r²SCAN+U can choose the wrong magnetic order, or give one to a crystal that really has none."], "caution": "Some of these results are doubtful; see the notes after them.", "values": {"infrared_active_lines": 11, "strongest_line_cm-1": 799, "its_intensity_km_per_mol": 7193, "total_intensity_km_per_mol": 11955, "highest_polar_longitudinal_frequency_cm-1": 977, "lines": [{"frequency_cm-1": 25, "symmetry": "A2g", "relative_intensity": null, "raman_active": false, "kinetic_energy": "O 100%", "motion": "turns MoO₄ groups"}, {"frequency_cm-1": 65, "symmetry": "Eg", "relative_intensity": null, "raman_active": true, "kinetic_energy": "O 73%, Mo 27%"}, {"frequency_cm-1": 70, "symmetry": "Eu (⊥ c)", "relative_intensity": 0, "raman_active": false, "kinetic_energy": "K 72%, O 23%"}, {"frequency_cm-1": 132, "symmetry": "A1u", "relative_intensity": null, "raman_active": false, "kinetic_energy": "O 100%", "motion": "turns MoO₄ groups"}, {"frequency_cm-1": 148, "symmetry": "Eg", "relative_intensity": null, "raman_active": true, "kinetic_energy": "O 70%, Mo 30%"}, {"frequency_cm-1": 149, "symmetry": "Eu (⊥ c)", "relative_intensity": 0, "raman_active": false, "kinetic_energy": "O 79%, K 18%", "motion": "turns MoO₄ groups"}, {"frequency_cm-1": 158, "symmetry": "A1g", "relative_intensity": null, "raman_active": true, "kinetic_energy": "Mo 76%, O 24%", "motion": "shifts MoO₄ groups"}, {"frequency_cm-1": 160, "symmetry": "A2u (∥ c)", "relative_intensity": 1, "raman_active": false, "kinetic_energy": "K 86%"}, {"frequency_cm-1": 231, "symmetry": "Eu (⊥ c)", "relative_intensity": 25, "raman_active": false, "kinetic_energy": "Fe 75%, O 23%"}, {"frequency_cm-1": 269, "symmetry": "A2u (∥ c)", "relative_intensity": 0, "raman_active": false, "kinetic_energy": "Fe 52%, O 23%, Mo 21%"}, {"frequency_cm-1": 301, "symmetry": "Eu (⊥ c)", "relative_intensity": 4, "raman_active": false, "kinetic_energy": "O 95%", "motion": "bends MoO₄ groups"}, {"frequency_cm-1": 339, "symmetry": "Eg", "relative_intensity": null, "raman_active": true, "kinetic_energy": "O 96%", "motion": "bends MoO₄ groups"}, {"frequency_cm-1": 349, "symmetry": "Eg", "relative_intensity": null, "raman_active": true, "kinetic_energy": "O 81%, Mo 19%", "motion": "bends MoO₄ groups"}, {"frequency_cm-1": 362, "symmetry": "A2u (∥ c)", "relative_intensity": 7, "raman_active": false, "kinetic_energy": "O 62%, Fe 33%", "motion": "bends MoO₄ groups"}, {"frequency_cm-1": 364, "symmetry": "Eu (⊥ c)", "relative_intensity": 0, "raman_active": false, "kinetic_energy": "O 70%, Mo 23%", "motion": "bends MoO₄ groups"}, {"frequency_cm-1": 367, "symmetry": "A1g", "relative_intensity": null, "raman_active": true, "kinetic_energy": "O 95%", "motion": "bends MoO₄ groups"}, {"frequency_cm-1": 774, "symmetry": "Eg", "relative_intensity": null, "raman_active": true, "kinetic_energy": "O 79%, Mo 21%", "motion": "stretches Mo–O antisymmetrically"}, {"frequency_cm-1": 799, "symmetry": "Eu (⊥ c)", "relative_intensity": 100, "raman_active": false, "kinetic_energy": "O 80%, Mo 20%", "motion": "stretches Mo–O antisymmetrically"}, {"frequency_cm-1": 883, "symmetry": "A2u (∥ c)", "relative_intensity": 27, "raman_active": false, "kinetic_energy": "O 83%, Mo 17%", "motion": "stretches Mo–O antisymmetrically"}, {"frequency_cm-1": 946, "symmetry": "A1g", "relative_intensity": null, "raman_active": true, "kinetic_energy": "O 81%, Mo 19%", "motion": "stretches Mo–O antisymmetrically"}, {"frequency_cm-1": 973, "symmetry": "A2u (∥ c)", "relative_intensity": 0, "raman_active": false, "kinetic_energy": "O 97%", "motion": "stretches Mo–O symmetrically"}, {"frequency_cm-1": 984, "symmetry": "A1g", "relative_intensity": null, "raman_active": true, "kinetic_energy": "O 99%", "motion": "stretches Mo–O symmetrically"}]}, "structure": {"cell": {"a": 5.693, "c": 7.061}, "sites": [["K", "1a", 0, 0, 0], ["Fe", "1b", 0, 0, 0.5], ["Mo", "2d", "1/3", "2/3", 0.252], ["O", "2d", "1/3", "2/3", 0.0081], ["O", "6i", 0.162, 0.838, 0.331]], "relaxed_in": "r²SCAN+U (U = 2.5 eV on Fe and 2.7 eV on Mo)", "starting_structure": "a calculated one from the Materials Project"}, "ground_state": {"method": "r²SCAN+U", "program": "dft", "energy_above_hull_meV_per_atom": 0, "magnetic_order": "antiferromagnetic"}, "notes_on_the_results": {"notes": ["The Born charges, as means over directions and each element's atoms, are 1.23 for K, 5.27 for Fe, 4.37 for Mo and −1.90 for O. A line's dipole needn't follow from the mean Born charges, since their principal values run from −4.58 to −0.67 for O.", "The lowest vibration at Γ, at 25 cm⁻¹, is too near zero to tell whether the crystal would distort."]}, "run_times": {"this_property": ["r²SCAN+U finite-difference Γ-point phonons with their ground state (24 atoms, 45 k-points, spin-polarised): 10 min on 16 vCPUs (AMD EPYC).", "r²SCAN+U single point with Berry-phase polarisation, 23 runs (24 atoms, 5×5×5 k-mesh, spin-polarised): 23 to 67 s each on 16 vCPUs (AMD EPYC), summing to 20 min.", "HSE06 single point (24 atoms, 12 k-points, spin-polarised): 41 s on 16 vCPUs (AMD EPYC).", "HSE06 DFPT permittivity and Born charges with their ground state (24 atoms, 12 k-points, further k-points of its own for the field's response, spin-polarised): 3.9 min on 32 vCPUs (AMD EPYC).", "Together these used 10 vCPU-hours."]}}